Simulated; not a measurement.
{"formula": "Sc4Co3Sb4", "space_group": "Pm", "property": "plasma frequency and Fermi velocity", "method": {"name": "r²SCAN", "program": "The DFT code and BoltzTraP2 26.3.1", "known_error": "In our tests on 28 metals, its plasma frequencies missed the measured ones by 13% in the median and were mostly too high, most of all in the magnets Fe and FeSn, at 1.7 and 2.6 times the measured."}, "notes": ["BoltzTraP2 interpolated the bands from 728 irreducible k-points. The sums over the Fermi surface are at 300 K, without spin–orbit coupling. The plasma frequency is Drude's, unscreened. All electrons are taken to have one mean free path λ, which isn't calculated. Correlations that make electrons heavier are left out.", "These are the figures of the magnetic order that is given, and can change much with that order.", "The remaining notes are on the crystal's structure and ground state.", "r²SCAN puts the magnetic metals Cr, Fe and Co too low in energy beside many of their compounds, so one that has been made can seem unstable, most of all where that element is among its competing phases.", "r²SCAN can give a metal moments that are too large, or that the real one lacks, and can choose the wrong order."], "values": {"plasma_frequency_eV": 1.46, "rms_fermi_velocity_1e5_m_per_s": 2.25, "resistivity_times_mean_free_path_1e-16_ohm_m2": 61.9, "lowest_plasma_frequency_eV": 1.15, "highest_plasma_frequency_eV": 1.6, "resistivity_times_mean_free_path_along_best_axis_1e-16_ohm_m2": 50.8, "resistivity_times_mean_free_path_along_worst_axis_1e-16_ohm_m2": 101, "spin_polarisation_of_current_percent": 29}, "structure": {"cell": {"a": 6.907, "b": 4.286, "c": 7.28, "beta": 90.41}, "sites": [["Sc", "1a", 0, 0, 0], ["Sc", "1a", 0.4929, 0, 0.9455], ["Sc", "1b", 0.0035, 0.5, 0.4557], ["Sc", "1b", 0.5052, 0.5, 0.5018], ["Co", "1a", 0.1472, 0, 0.6572], ["Co", "1a", 0.6396, 0, 0.2951], ["Co", "1b", 0.3618, 0.5, 0.1545], ["Sb", "1a", 0.2661, 0, 0.3234], ["Sb", "1a", 0.7739, 0, 0.6363], ["Sb", "1b", 0.2364, 0.5, 0.818], ["Sb", "1b", 0.7405, 0.5, 0.1273]], "relaxed_in": "r²SCAN", "starting_structure": "a calculated one from the Alexandria database"}, "ground_state": {"method": "r²SCAN", "program": "dft", "energy_above_hull_meV_per_atom": 98, "magnetic_order": "ferromagnetic"}, "notes_on_the_results": {"notes": ["The plasma frequency is 1.60 eV along b, 1.59 along c and 1.15 along a, with a root mean square of 1.46.", "The resistivity times λ is 50.8 × 10⁻¹⁶ Ω m² along b, 53.1 along c and 101 along a, with a harmonic mean of 61.9.", "The mean plasma frequency is 1.17 eV for the majority spin and 0.87 eV for the minority spin, which add in squares. In these sums the two spins have 0.06 and 0.25 states per eV and atom, with root-mean-square velocities of 4.04 and 1.50 × 10⁵ m/s. With one relaxation time, the current's spin polarisation is 29%, in favour of the majority spin."]}, "run_times": {"this_property": ["r²SCAN single point with band energies, 6 runs (11 atoms, 432 k-points, spin-polarised): from 61 s (bands at 104 k-points) to 2.0 min (bands at 320 k-points) on 16 vCPUs (AMD EPYC), summing to 8.9 min.", "BoltzTraP2, band interpolation and Boltzmann transport, 3 runs (11 atoms): from 3 s (12 bands, 104 irreducible k-points) to 5 s (14 bands, 728 irreducible k-points) on 4 vCPUs (AMD EPYC), summing to 11 s.", "Together these used 2.4 vCPU-hours."]}}